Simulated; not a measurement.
{"step": "CH3NH* → CH2NH* + H*", "face": "NiAl(110)", "about": "Part of a network of reactions for the thermal atomic layer deposition of NiAl on itself. The slab was cut from the crystal at rev-vdW-DF2's lattice (a = 2.881 Å), and is 6.2 Å thick, with its lowest 50% of atoms held and Al and Ni outermost. In rev-vdW-DF2 it had the lowest surface energy of 8 endings of 5 low-index faces that aren't polar, each in its smallest cell, at chemical potentials midway between those of the film's equilibria with its two neighbouring solids. In rev-vdW-DF2's tests of this slab with Cl, CO and an adatom, a finer k-mesh than the energies' moved an energy of adsorption by up to 0.02 eV (1.2%), a wider cell (where the site was the same) by 0.01 eV (1.1%), and more held layers by 0.04 eV (2.9%), where the percentages are of those energies' mean size.", "method": "Plane-wave PAW DFT in our DFT code. rev-vdW-DF2 made the structures and vibrations, from starts that learned potentials proposed, and r²SCAN+rVV10, optB88-vdW and RPBE are single points on those structures. optB88-vdW is close kin to rev-vdW-DF2, so their agreement shows little, and RPBE has no dispersion, so it binds large fragments too weakly. A star marks what is adsorbed. Each fragment is alone in its cell on a clean face, where a film that grows is crowded and rough. Energies are electronic, with no zero-point energy unless they say so. The slab is Al32Ni32, with its lowest 32 atoms held, in a cell of 0.94 nm² by 22.5 Å, with a dipole correction. Its k-mesh is 2×2 shifted for structures and 3×3 for energies, which are extrapolated from a Gaussian smearing of 0.2 eV. Each energy had a search for lower electronic states. rev-vdW-DF2's also tested for a magnet, and the other methods have spin only where it found one. Wavenumbers are with the slab held still, so by the reduced mass the stretch of a bond to one of its atoms is too low, by up to about half where that atom is much the lighter. Reactants and products are each at their lowest found, and apart, from runs that aren't among those timed here. Atoms count as bonded within 1.22 times the sum of their covalent radii plus 0.1 Å, and hollows of different stacking aren't told apart.", "search": "The learned potential PET-MAD began 18 scans and 40 guesses with the bonds half made, and refined the lowest, which it also tried at 24 other places. Another learned potential climbed from 32 copies of the lowest tops. DFT tried 3 of the lowest paths, and a lower one may exist. Moves between sites and conformers are taken to be faster than the step. One calculator jumped between all these structures, which is the likely cause of any warning on its trajectory's energy.", "known_errors": ["Against 15 barriers of small molecules on Ru, Rh, Ir and NiAl, derived from measurements (three are those of functionals that match molecular beams, one of them RPBE), the mean absolute error was 0.41 eV (46% of the mean size) in rev-vdW-DF2, 0.50 (55%) in r²SCAN+rVV10, 0.35 (39%) in optB88-vdW and 0.16 (18%) in RPBE. On average rev-vdW-DF2 put the 7 from the gas 0.56 eV (77%) too low, the 5 splittings on the surface 0.29 eV (31%) too low and the 3 recombinations 0.28 eV (22%) too high. In rev-vdW-DF2, 29 differences between them of over 0.2 eV (0.87 on average) were 58% off, and 86% had the right sign. So rev-vdW-DF2 missed our pass mark (0.2 eV and 25%, with differences under 50% off and 85% right in sign). RPBE met it. Trends between faces are barely tested. No measured case had a halogen, a precursor or a large ligand, or was on Mo or a silicide.", "A random 162 steps were searched again on PET-MAD alone, about three times as hard and from another seed. In rev-vdW-DF2 its top was over 0.1 eV lower (about 14% of a typical barrier) in 24, and that much higher in 11. Only 10 of the lower ones were converged saddles that lead to the products, and those were at most 0.5 eV lower.", "As a test of the program alone, VASP made r²SCAN+rVV10 single points on the same structures for 1099 steps of smaller fragments without spin. Its barriers differed from our DFT code's by a mean 0.004 eV (0.6% of their mean size), and by at most 0.03."], "outcome": "The top is a saddle that was converged on DFT's forces, with a negative curvature along its mode. DFT relaxations from its two sides gave the structures before and after it. Those could stop at 0.05 eV/Å, so either may be a shelf and no true minimum.", "top_above_the_reactants_eV": {"rev-vdW-DF2": 1.04, "r²SCAN+rVV10": 1.02, "optB88-vdW": 1.11, "RPBE": 1.24, "range": "0.22 eV, 20% of their mean size (0.09 eV without RPBE)"}, "reaction_energy_eV": {"rev-vdW-DF2": 0.42, "r²SCAN+rVV10": 0.33, "optB88-vdW": 0.45, "RPBE": 0.64, "range": "0.31 eV, 67% of their mean size (0.12 eV without RPBE)", "signs": "agree"}, "rates": {"about": "By transition-state theory, at kT/h over the highest in free energy of the top and the two sides, with no tunnelling, diffusion or count of equivalent paths. Where two fragments meet, a constant is per site, and is to be multiplied by both coverages. The adsorbate's atoms vibrate harmonically on a rigid slab, with imaginary modes and those under 50 cm⁻¹ raised to that, which understates the entropy of what is loosely bound.", "°C": [200, 300, 400], "forward": {"rev-vdW-DF2_zero_point_change_to_the_top_eV": -0.17, "rev-vdW-DF2_prefactor_over_the_top_at_300_°C_per_s": "1.8e+12", "log10_rate_constant_per_s": {"rev-vdW-DF2": [2.9, 4.6, 5.8], "r²SCAN+rVV10": [3.1, 4.7, 5.9], "optB88-vdW": [2.1, 3.9, 5.2], "RPBE": [0.8, 2.8, 4.3], "range": [2.3, 1.9, 1.6], "range_without_RPBE": [1.0, 0.8, 0.7]}}, "backward": {"rev-vdW-DF2_zero_point_change_to_the_top_eV": -0.01, "rev-vdW-DF2_prefactor_over_the_top_at_300_°C_per_s": "9.3e+12", "log10_rate_constant_per_s": {"rev-vdW-DF2": [6.5, 7.7, 8.5], "r²SCAN+rVV10": [5.6, 7.0, 7.9], "optB88-vdW": [6.0, 7.3, 8.2], "RPBE": [6.7, 7.9, 8.6], "range": [1.1, 0.9, 0.7], "range_without_RPBE": [0.9, 0.7, 0.6]}}}, "in_rev-vdW-DF2": {"apart": {"CH3NH*": "N to 1 Al and 1 Ni", "CH2NH*": "C to 1 Al; N to 1 Al and 1 Ni", "H*": "H to 1 Al and 2 Ni"}, "along_the_path": {"before": {"eV_against_the_top_on_the_structures_mesh": -1.04, "parting_C1–H2_Å": 1.1, "bonded": "N to 2 Al"}, "top": {"eV_against_the_top_on_the_structures_mesh": 0.0, "parting_C1–H2_Å": 1.58, "bonded": "C to 1 Ni; H to 1 Ni; N to 2 Al"}, "after": {"eV_against_the_top_on_the_structures_mesh": -0.41, "parting_C1–H2_Å": 2.33, "bonded": "C to 1 Ni; H to 1 Al and 2 Ni; N to 2 Al"}}, "at_the_top": {"bonds_to_the_slab_Å": {"C1–Ni(s)": [2.1], "H2–Ni(s)": [1.56], "N5–Al(s)": [2.01, 2.02]}, "own_bonds_Å": {"C1–H3": 1.1, "C1–H4": 1.1, "C1–N5": 1.46, "N5–H6": 1.03}, "bader_charge_e": -1.09, "bader_charges_e": {"C1": 0.14, "H2": -0.12, "H3": 0.04, "H4": 0.02, "N5": -1.52, "H6": 0.35}, "work_function_eV": {"clean": 4.89, "with_it": 4.24}, "d_band_centre_of_the_bonded_atoms_when_clean_eV": -1.53, "largest_move_of_a_slab_atom_Å": 0.34, "wavenumbers_cm-1": "982i 195 228 321 391 454 567 754 782 983 1075 1111 1232 1424 1654 2931 2999 3283", "structure_Å": "C1 0.00 0.00 1.92; H2 -1.18 -0.49 1.00; H3 0.19 1.02 2.29; H4 -0.59 -0.55 2.68; N5 1.19 -0.74 1.50; H6 1.73 -1.15 2.28; Ni(s) -0.54 0.47 -0.05; Al(s) 2.20 0.28 0.09; Al(s) 0.65 -2.05 0.06"}}, "run_times": ["a search for a fragment's poses with the learned potential PET-MAD (70 atoms): 137 s on 16 vCPUs (AMD EPYC).", "a search for a step's saddles with the learned potential PET-MAD (70 atoms): 840 s on 16 vCPUs (AMD EPYC).", "rev-vdW-DF2 search for a saddle and its ends in our DFT code, with the learned potential PET-MAD choosing the steps, 2 runs (70 atoms): 320 to 358 s each on 16 vCPUs (AMD EPYC, Intel Xeon).", "rev-vdW-DF2 relaxation of a slab in our DFT code (64 atoms): 23 s on 16 vCPUs (AMD EPYC).", "rev-vdW-DF2 single point on a slab in our DFT code, with a search for lower electronic states, 3 runs (64 to 70 atoms): 11 to 166 s each on 16 vCPUs (AMD EPYC).", "r²SCAN+rVV10 single point on a slab in our DFT code, with a search for lower electronic states, 2 runs (64 to 70 atoms): 71 to 92 s each on 16 vCPUs (AMD EPYC).", "optB88-vdW single point on a slab in our DFT code, with a search for lower electronic states, 2 runs (64 to 70 atoms): 18 to 30 s each on 16 vCPUs (AMD EPYC).", "RPBE single point on a slab in our DFT code, with a search for lower electronic states, 2 runs (64 to 70 atoms): 17 to 27 s each on 16 vCPUs (AMD EPYC).", "searches for saddles and their ends with a learned potential, and not DFT (70 atoms): 15 s on one shared H100.", "rev-vdW-DF2 force constants of an adsorbate by finite differences in our DFT code (70 atoms): 348 s on 16 vCPUs (AMD EPYC)."]}